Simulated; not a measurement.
{"formula": "Ba4AsI2Cl", "space_group": "P2/m", "property": "plasma frequency and Fermi velocity", "method": {"name": "r²SCAN+rVV10", "program": "The DFT code and BoltzTraP2 26.3.1", "known_error": "In our tests on 28 metals, its plasma frequencies missed the measured ones by 13% in the median and were mostly too high, most of all in the magnets Fe and FeSn, at 1.7 and 2.6 times the measured."}, "notes": ["BoltzTraP2 interpolated the bands from 1373 irreducible k-points. The sums over the Fermi surface are at 300 K, without spin–orbit coupling. The plasma frequency is Drude's, unscreened. All electrons are taken to have one mean free path λ, which isn't calculated. Correlations that make electrons heavier are left out."], "structure": {"cell": {"a": 8.009, "b": 4.716, "c": 8.543, "beta": 108.82}, "sites": [["Ba", "2m", 0.254, 0, 0.7819], ["Ba", "2n", 0.2336, 0.5, 0.2145], ["As", "1a", 0, 0, 0], ["I", "1f", 0, 0.5, 0.5], ["I", "1g", 0.5, 0, 0.5], ["Cl", "1e", 0.5, 0.5, 0]], "relaxed_in": "r²SCAN+rVV10", "starting_structure": "a calculated one from the Alexandria database"}, "values": {"plasma_frequency_eV": 2.91, "rms_fermi_velocity_1e5_m_per_s": 5.16, "resistivity_times_mean_free_path_1e-16_ohm_m2": 32.3, "lowest_plasma_frequency_eV": 2.66, "highest_plasma_frequency_eV": 3.24, "resistivity_times_mean_free_path_along_best_axis_1e-16_ohm_m2": 27.2, "resistivity_times_mean_free_path_along_worst_axis_1e-16_ohm_m2": 36.4}, "ground_state": {"method": "r²SCAN+rVV10", "program": "dft", "energy_above_hull_meV_per_atom": 31, "magnetic_order": "none"}, "notes_on_the_results": {"notes": ["The plasma frequency is 3.24 eV at 6° from a, 2.80 along b and 2.66 at 6° from the normal to the ab plane, with a root mean square of 2.91. On their own k-mesh, these sums have 0.46 states per eV and atom at the Fermi level.", "The resistivity times λ is 27.2 × 10⁻¹⁶ Ω m² at 8° from the normal to the bc plane, 34.7 along b and 36.4 at 8° from c, with a harmonic mean of 32.3."]}, "run_times": {"this_property": ["r²SCAN+rVV10 single point with band energies, 7 runs (8 atoms, 144 k-points): from 11 s (bands at 501 k-points) to 34 s (bands at 320 k-points) on 16 vCPUs, summing to 2.5 min.", "BoltzTraP2, band interpolation and Boltzmann transport, 4 runs (8 atoms): from 3 s (3 bands, 75 irreducible k-points) to 9 s (4 bands, 1,373 irreducible k-points) on 4 vCPUs (AMD EPYC), summing to 20 s.", "Together these used 41 vCPU-minutes."]}}